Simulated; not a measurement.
{"formula": "SrCu2In5", "space_group": "Immm", "property": "plasma frequency and Fermi velocity", "method": {"name": "r²SCAN", "program": "The DFT code and BoltzTraP2 26.3.1", "known_error": "In our tests on 28 metals, its plasma frequencies missed the measured ones by 13% in the median and were mostly too high, most of all in the magnets Fe and FeSn, at 1.7 and 2.6 times the measured."}, "notes": ["BoltzTraP2 interpolated the bands from 2280 irreducible k-points. The sums over the Fermi surface are at 300 K, without spin–orbit coupling. The plasma frequency is Drude's, unscreened. All electrons are taken to have one mean free path λ, which isn't calculated. Correlations that make electrons heavier are left out."], "values": {"plasma_frequency_eV": 4.97, "rms_fermi_velocity_1e5_m_per_s": 8.91, "resistivity_times_mean_free_path_1e-16_ohm_m2": 18.4, "lowest_plasma_frequency_eV": 4.31, "highest_plasma_frequency_eV": 5.85, "resistivity_times_mean_free_path_along_best_axis_1e-16_ohm_m2": 13.6, "resistivity_times_mean_free_path_along_worst_axis_1e-16_ohm_m2": 22.9}, "structure": {"cell": {"a": 4.386, "b": 7.787, "c": 10.737}, "sites": [["Sr", "2a", 0, 0, 0], ["Cu", "4j", 0.5, 0, 0.2567], ["In", "2d", 0.5, 0, 0.5], ["In", "8l", 0, 0.196, 0.347]], "relaxed_in": "r²SCAN", "starting_structure": "a calculated one from the Alexandria database"}, "ground_state": {"method": "r²SCAN", "program": "dft", "energy_above_hull_meV_per_atom": 22, "magnetic_order": "none"}, "notes_on_the_results": {"notes": ["The plasma frequency is 5.85 eV along a, 4.63 along c and 4.31 along b, with a root mean square of 4.97. On their own k-mesh, these sums have 0.27 states per eV and atom at the Fermi level.", "The resistivity times λ is 13.6 × 10⁻¹⁶ Ω m² along a, 21.6 along c and 22.9 along b, with a harmonic mean of 18.4.", "The remaining notes are on the crystal's structure and ground state.", "The crystal's relaxation began in space group C2/m with 8 atoms in the primitive cell, and ended within 0.03 Å of the higher symmetry of space group Immm."]}, "run_times": {"this_property": ["r²SCAN single point with band energies, 8 runs (8 atoms, 288 k-points): from 10 s (bands at 113 k-points) to 48 s (bands at 1,140 k-points) on 16 vCPUs (AMD EPYC), summing to 3.4 min.", "BoltzTraP2, band interpolation and Boltzmann transport, 4 runs (8 atoms, 5 bands): from 9 s (113 irreducible k-points) to 29 s (2,280 irreducible k-points) on 4 vCPUs (AMD EPYC), summing to 58 s.", "Together these used 58 vCPU-minutes."]}}